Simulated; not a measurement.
{"formula": "MgHg3S4", "space_group": "P-43m", "property": "Seebeck coefficient against doping and temperature", "of": {"carriers": "holes"}, "method": {"name": "Boltzmann equation at a constant relaxation time, on HSE06's bands with spin–orbit coupling, as our own script fitted them to its levels and r²SCAN's", "program": "The DFT code and BoltzTraP2 26.3.1", "known_error": "In our tests on 16 doped crystals with gaps under 1 eV in r²SCAN, it missed 66 measured coefficients by 20 μV/K in the median, and nine in ten by under 70."}, "notes": ["BoltzTraP2 interpolated the bands from 140 k-points that symmetry leaves distinct, and misses further points near the edges by about 2 meV.", "Each mass is that of one parabolic band with as many holes and the same conductivity or Seebeck coefficient.", "While one sign of carrier conducts, the coefficient depends on how the relaxation time changes with energy, and not on its length. The second set of values has scattering in proportion to the density of states, which in doped crystals missed measurements by more, nearly always falling short, and sometimes had the wrong sign.", "Doping only moves the Fermi level in the static crystal's bands, which is crude at 10²¹ per cm³. Phonon drag and polarons are left out, and whether the crystal can be so doped or so heated isn't calculated.", "The remaining notes are on the crystal's structure and ground state.", "Without spin–orbit coupling, a narrow gap in r²SCAN+rVV10 of a compound of Sb, Te, Hg or Tl can be too wide as well as too narrow."], "caution": "Some of these results are doubtful; see the notes after them.", "values": {"net_doping_per_cm3": [1e+18, 1e+19, 1e+20, 1e+21], "seebeck_coefficient_microvolt_per_K": {"300 K": [619, 421, 226, 72], "600 K": [702, 504, 307, 129], "900 K": [751, 554, 356, 169]}, "seebeck_coefficient_with_scattering_by_density_of_states_microvolt_per_K": {"300 K": [584, 386, 192, 48], "600 K": [659, 461, 265, 89], "900 K": [633, 505, 308, 122]}, "conductivity_over_relaxation_time_1e18_per_ohm_m_s": {"300 K": [0.029, 0.29, 3.0, 30], "600 K": [0.03, 0.3, 3.0, 29], "900 K": [0.029, 0.29, 2.9, 28]}, "undoped_seebeck_coefficient_microvolt_per_K": {"900 K": -494}, "undoped_seebeck_coefficient_with_scattering_by_density_of_states_microvolt_per_K": {"900 K": -717}, "undoped_conductivity_over_relaxation_time_1e18_per_ohm_m_s": {"900 K": 0.002}, "undoped_carriers_of_each_sign_per_cm3": {"900 K": 1e+16}, "fermi_level_below_the_valence_band_top_eV": {"300 K": [-0.12, -0.06, 0.0, 0.14], "600 K": [-0.3, -0.18, -0.05, 0.12], "900 K": [-0.49, -0.31, -0.13, 0.09]}, "conductivity_mass_in_electron_masses": {"300 K": [0.97, 0.96, 0.95, 0.94], "600 K": [0.95, 0.95, 0.95, 0.96], "900 K": [0.98, 0.98, 0.98, 1.0]}, "seebeck_mass_in_electron_masses": {"300 K": [2.6, 2.6, 2.6, 2.5], "600 K": [2.5, 2.5, 2.5, 2.5], "900 K": [2.5, 2.5, 2.5, 2.4]}, "highest_power_factor_over_relaxation_time_1e10_W_per_m_K2_s": {"300 K": 18, "600 K": 49, "900 K": 80}, "doping_at_that_power_factor_per_cm3": {"300 K": 3e+20, "600 K": 9e+20, "900 K": 1e+21}, "seebeck_coefficient_at_that_power_factor_microvolt_per_K": {"300 K": 135, "600 K": 139, "900 K": 169}, "gap_of_these_bands_eV": 1.36}, "structure": {"cell": {"a": 5.83}, "sites": [["Mg", "1a", 0, 0, 0], ["Hg", "3c", 0, 0.5, 0.5], ["S", "4e", 0.2422, 0.2422, 0.2422]], "relaxed_in": "r²SCAN+rVV10", "starting_structure": "a calculated one from the Alexandria database"}, "ground_state": {"method": "r²SCAN+rVV10", "program": "dft", "energy_above_hull_meV_per_atom": 54, "magnetic_order": "none"}, "notes_on_the_results": {"notes": ["The bands are r²SCAN's, corrected by a fit to HSE06's own levels at 35 k-points. Near the edges the fit misses a point that is left out of it by about 6 meV, on average.", "The bands have a gap of 1.36 eV, against a gap of 0.77 eV in r²SCAN with spin–orbit coupling.", "Within 0.3 eV of their top, the valence bands have maxima at Γ (one valley, shared by 3 bands).", "At 900 K and light doping, the undoped crystal's own electrons and holes shrink the second set's values, which then hang on the gap.", "The undoped values hang on the gap, and the coefficient above all on the assumption that electrons and holes have the same relaxation time. At 900 K they hold only for a perfect crystal, since a real one's defects can outnumber so few carriers. At 900 K the coefficient can be tens of μV/K off, since the sums count no state over 18 kT from the Fermi level. At 300 and 600 K the gap is too wide for the sums to give them.", "The highest power factor is sought among the dopings of 10¹⁷ to 10²¹ per cm³ that give the coefficient the carriers' own sign, and leave the Fermi level within 0.5 eV of the gap. At 900 K it is still rising at one of those limits."]}, "run_times": {"this_property": ["r²SCAN single point, 2 runs (8 atoms): 7 s (54 k-points) and 13 s (256 k-points) on 4 vCPUs (Intel Xeon).", "r²SCAN single point with band energies, 2 runs (8 atoms, 108 k-points): 5 s (bands at 3 k-points) and 9 s (bands at 51 k-points) on 4 vCPUs.", "r²SCAN+SOC single point with band energies, 3 runs (8 atoms, 5×5×5 k-mesh): from 11 s (bands at 19 k-points) to 26 s (bands at 68 k-points) on 16 vCPUs, summing to 49 s.", "r²SCAN+SOC single point with band energies, 4 runs (8 atoms, 5×5×5 k-mesh): from 11 s (bands at 8 k-points) to 29 s (bands at 4 k-points) on 4 vCPUs, summing to 92 s.", "Gaussian-process model of a hybrid's correction to the bands, 3 runs: 1 to 2 s each on 4 vCPUs (AMD EPYC), summing to 5 s.", "HSE06+SOC single point with band energies, 2 runs (8 atoms, 3×3×3 k-mesh, light settings): 82 s (bands at 13 k-points) and 2.0 min (bands at 18 k-points) on 16 vCPUs (AMD EPYC).", "BoltzTraP2, band interpolation and Boltzmann transport (8 atoms, 12 bands, 140 irreducible k-points): 8 s on 4 vCPUs (AMD EPYC).", "BoltzTraP2, band interpolation and search for valleys (8 atoms, 12 bands, 140 irreducible k-points): 7 s on 4 vCPUs (AMD EPYC).", "Together these used 76 vCPU-minutes."]}}